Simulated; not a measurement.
{"formula": "C14H9Cl2N", "space_group": "P-1", "property": "Bader charges", "method": {"name": "r²SCAN+rVV10, with Bader's analysis of the density", "program": "our DFT code", "known_error": "In our tests on over 100 crystals, our DFT code's and VASP's mean charges of an element differed by 0.01 e in the median, and by about 0.3 e at most, in perchlorates, where our DFT code's match a calculation with all the electrons."}, "notes": ["Sites are numbered by element in the order of the structure's list, and are given only where an element's atoms differ by 0.05 e or more.", "A Bader charge is not an oxidation state: in a salt it's usually smaller, and in an alloy it also counts how the atoms share the space.", "Our own script averages the atoms' charges, and gives any maximum of the density on a bond between two like atoms of a non-metal or metalloid to those atoms.", "The remaining notes are on the crystal's structure and ground state.", "In a crystal of molecules, the gap in r²SCAN+rVV10 was typically 35 to 45% narrower than by G₀W₀ in our tests."], "values": {"mean_charges_e": {"C": 0.09, "H": 0.07, "N": -1.31, "Cl": -0.28}, "charges_of_unlike_sites_e": {"C1": -0.02, "C2": 0.54, "C3": 0.77, "C4": -0.04, "C5": 0.05, "C6": -0.02, "C7": 0.01, "C8": -0.03, "C9": 0.11, "C10": -0.02, "C11": -0.03, "C12": -0.04, "C13": -0.04, "C14": -0.04, "H1": 0.06, "H2": 0.09, "H3": 0.07, "H4": 0.1, "H5": 0.06, "H6": 0.08, "H7": 0.05, "H8": 0.08, "H9": 0.07, "Cl1": -0.25, "Cl2": -0.31}, "mean_basin_volumes_Å3": {"C": 9.7, "H": 6.5, "N": 15.7, "Cl": 31.0}}, "structure": {"cell": {"a": 6.801, "b": 8.074, "c": 10.525, "alpha": 78.08, "beta": 76.53, "gamma": 85.67}, "sites": [["C", "2i", 0.0116, 0.1778, 0.3211], ["C", "2i", 0.0451, 0.2487, 0.5317], ["C", "2i", 0.0784, 0.3113, 0.7271], ["C", "2i", 0.0947, 0.1065, 0.208], ["C", "2i", 0.1153, 0.61, 0.2465], ["C", "2i", 0.1308, 0.1775, 0.4156], ["C", "2i", 0.154, 0.6802, 0.4519], ["C", "2i", 0.1886, 0.7504, 0.6579], ["C", "2i", 0.1962, 0.5328, 0.128], ["C", "2i", 0.2297, 0.6087, 0.339], ["C", "2i", 0.2685, 0.682, 0.5488], ["C", "2i", 0.2888, 0.0383, 0.1888], ["C", "2i", 0.3284, 0.1082, 0.3934], ["C", "2i", 0.4065, 0.0394, 0.282], ["H", "2i", 0.003, 0.1066, 0.1363], ["H", "2i", 0.0794, 0.482, 0.0933], ["H", "2i", 0.2761, 0.7511, 0.7316], ["H", "2i", 0.312, 0.4357, 0.1453], ["H", "2i", 0.3503, 0.9822, 0.1022], ["H", "2i", 0.3812, 0.5519, 0.3236], ["H", "2i", 0.4223, 0.6301, 0.5319], ["H", "2i", 0.4168, 0.1095, 0.4662], ["H", "2i", 0.442, 0.017, 0.7323], ["N", "2i", 0.1573, 0.2462, 0.6227], ["Cl", "2i", 0.2292, 0.2986, 0.8434], ["Cl", "2i", 0.3224, 0.6908, 0.9882]], "relaxed_in": "r²SCAN+rVV10", "starting_structure": "a measured one from the Crystallography Open Database"}, "ground_state": {"method": "r²SCAN+rVV10", "program": "our DFT code", "energy_above_hull_meV_per_atom": 222, "magnetic_order": "none"}, "notes_on_the_results": {"notes": ["The remaining notes are on the crystal's structure and ground state.", "Its volume ends 6% smaller than in the measured structure from which it began. The calculation leaves out thermal and zero-point expansion."]}, "run_times": {"this_property": ["Our DFT code, r²SCAN+rVV10 single point with Bader charges (52 atoms, 84 k-points): 44 s on 16 vCPUs (AMD EPYC)."]}}